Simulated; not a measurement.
{"step": "CH3C(CH3)O* → CH3CCH3* + O*", "face": "C49-TiSi₂(021)", "about": "Part of a network of reactions for the thermal atomic layer deposition of TiSi2 on itself. The slab was cut from the crystal at rev-vdW-DF2's lattice (a = 3.537, b = 13.585, c = 3.572 Å), and is 8.6 Å thick, with its lowest 56% of atoms held and Si outermost. In rev-vdW-DF2 it had the lowest surface energy, by only 0.1%, of 34 endings of 9 low-index faces that aren't polar, each in its smallest cell, at chemical potentials midway between those of the film's equilibria with its two neighbouring solids. In rev-vdW-DF2's tests of this slab with Cl, CO and an adatom, a finer k-mesh than the energies' moved an energy of adsorption by up to 0.010 eV (0.7%), a wider cell (where the site was the same) by 0.01 eV (0.8%), and more held layers by 0.04 eV (3.3%), where the percentages are of those energies' mean size. By rev-vdW-DF2's static energies this ending would take up more Si even at the film's Si-poor limit, so a lone fragment here binds to a face that would probably be partly covered. The solid TiSi2 of a cycle's reactions is the usual form, against which this one's static energy is -0.015 eV an atom in rev-vdW-DF2. The film is taken to be this form of the crystal, though it may grow in another, or be amorphous.", "method": "Plane-wave PAW DFT in our DFT code. rev-vdW-DF2 made the structures and vibrations, from starts that learned potentials proposed, and r²SCAN+rVV10, optB88-vdW and RPBE are single points on those structures. optB88-vdW is close kin to rev-vdW-DF2, so their agreement shows little, and RPBE has no dispersion, so it binds large fragments too weakly. A star marks what is adsorbed. Each fragment is alone in its cell on a clean face, where a film that grows is crowded and rough. Energies are electronic, with no zero-point energy unless they say so. The slab is Ti30Si60, with its lowest 50 atoms held, in a cell of 1.36 nm² by 25 Å, with a dipole correction. Its k-mesh is 2×2 shifted for structures and 3×3 for energies, which are extrapolated from a Gaussian smearing of 0.2 eV. Each energy had a search for lower electronic states. rev-vdW-DF2's also tested for a magnet, and the other methods have spin only where it found one. Wavenumbers are with the slab held still, so by the reduced mass the stretch of a bond to one of its atoms is too low, by up to about half where that atom is much the lighter. Reactants and products are each at their lowest found, and apart, from runs that aren't among those timed here. Free molecules and solids were relaxed in rev-vdW-DF2 too, in cells and meshes of their own, and each method has one cutoff for them and the slab. Atoms count as bonded within 1.22 times the sum of their covalent radii plus 0.1 Å, and hollows of different stacking aren't told apart.", "search": "The learned potential PET-MAD began 18 scans and 40 guesses with the bonds half made, and refined the lowest, which it also tried at 24 other places. Another learned potential climbed from 32 copies of the lowest tops. DFT tried 2 of the lowest paths, and a lower one may exist. Moves between sites and conformers are taken to be faster than the step. One calculator jumped between all these structures, which is the likely cause of any warning on its trajectory's energy.", "known_errors": ["Against 15 barriers of small molecules on Ru, Rh, Ir and NiAl, derived from measurements (three are those of functionals that match molecular beams, one of them RPBE), the mean absolute error was 0.41 eV (46% of the mean size) in rev-vdW-DF2, 0.50 (55%) in r²SCAN+rVV10, 0.35 (39%) in optB88-vdW and 0.16 (18%) in RPBE. On average rev-vdW-DF2 put the 7 from the gas 0.56 eV (77%) too low, the 5 splittings on the surface 0.29 eV (31%) too low and the 3 recombinations 0.28 eV (22%) too high. In rev-vdW-DF2, 29 differences between them of over 0.2 eV (0.87 on average) were 58% off, and 86% had the right sign. So rev-vdW-DF2 missed our pass mark (0.2 eV and 25%, with differences under 50% off and 85% right in sign). RPBE met it. Trends between faces are barely tested. No measured case had a halogen, a precursor or a large ligand, or was on Mo or a silicide.", "A random 162 steps were searched again on PET-MAD alone, about three times as hard and from another seed. In rev-vdW-DF2 its top was over 0.1 eV lower (about 14% of a typical barrier) in 24, and that much higher in 11. Only 10 of the lower ones were converged saddles that lead to the products, and those were at most 0.5 eV lower.", "As a test of the program alone, VASP made r²SCAN+rVV10 single points on the same structures for 1099 steps of smaller fragments without spin. Its barriers differed from our DFT code's by a mean 0.004 eV (0.6% of their mean size), and by at most 0.03."], "outcome": "The top is a saddle that was converged on DFT's forces, with a negative curvature along its mode. DFT relaxations from its two sides gave the structures before and after it. Those could stop at 0.05 eV/Å, so either may be a shelf and no true minimum.", "top_above_the_reactants_eV": {"rev-vdW-DF2": 0.53, "r²SCAN+rVV10": 0.52, "optB88-vdW": 0.51, "RPBE": 0.44, "range": "0.09 eV, 18% of their mean size (0.02 eV without RPBE)"}, "top_above_the_free_molecule_eV": {"rev-vdW-DF2": -0.98, "r²SCAN+rVV10": -1.05, "optB88-vdW": -1.06, "RPBE": 0.03, "range": "1.09 eV, 140% of their mean size (0.08 eV without RPBE)", "signs": "too near zero to tell"}, "reaction_energy_eV": {"rev-vdW-DF2": -0.58, "r²SCAN+rVV10": -0.58, "optB88-vdW": -0.61, "RPBE": -0.46, "range": "0.15 eV, 27% of their mean size (0.03 eV without RPBE)", "signs": "agree"}, "rates": {"about": "By transition-state theory, at kT/h over the highest in free energy of the top and the two sides, with no tunnelling, diffusion or count of equivalent paths. Where two fragments meet, a constant is per site, and is to be multiplied by both coverages. The adsorbate's atoms vibrate harmonically on a rigid slab, with imaginary modes and those under 50 cm⁻¹ raised to that, which understates the entropy of what is loosely bound.", "°C": [200, 300, 400], "forward": {"rev-vdW-DF2_zero_point_change_to_the_top_eV": -0.09, "rev-vdW-DF2_prefactor_over_the_top_at_300_°C_per_s": "1.9e+13", "log10_rate_constant_per_s": {"rev-vdW-DF2": [8.5, 9.4, 10.1], "r²SCAN+rVV10": [8.6, 9.5, 10.1], "optB88-vdW": [8.7, 9.6, 10.2], "RPBE": [9.5, 10.2, 10.7], "range": [1.0, 0.8, 0.6], "range_without_RPBE": [0.2, 0.2, 0.1]}}, "backward": {"rev-vdW-DF2_zero_point_change_to_the_top_eV": -0.03, "rev-vdW-DF2_prefactor_over_the_top_at_300_°C_per_s": "2.0e+13", "log10_rate_constant_per_s": {"rev-vdW-DF2": [1.8, 3.9, 5.3], "r²SCAN+rVV10": [1.8, 3.9, 5.3], "optB88-vdW": [1.7, 3.8, 5.2], "RPBE": [4.1, 5.7, 6.9], "range": [2.4, 1.9, 1.7], "range_without_RPBE": [0.1, 0.1, 0.1]}}, "from_the_gas": {"about": "Of an ideal gas that is trapped at every collision, and then either leaves or takes this step, on 15 sites a nm².", "collisions_per_site_and_s_at_10_Pa": [11000.0, 9600.0, 8900.0], "log10_chance_per_collision": {"rev-vdW-DF2": [0.0, 0.0, 0.0], "r²SCAN+rVV10": [0.0, 0.0, 0.0], "optB88-vdW": [0.0, 0.0, 0.0], "RPBE": [-5.6, -5.5, -5.4], "range": [5.6, 5.5, 5.4], "range_without_RPBE": [0.0, 0.0, 0.0]}}}, "in_rev-vdW-DF2": {"apart": {"CH3C(CH3)O*": "C to 1 Si; O to 1 Ti", "CH3CCH3*": "C to 1 Si and 1 Ti", "O*": "O to 1 Si and 2 Ti"}, "along_the_path": {"before": {"eV_against_the_top_on_the_structures_mesh": -0.39, "parting_C5–O10_Å": 1.46, "bonded": "C to 1 Si; O to 2 Ti"}, "top": {"eV_against_the_top_on_the_structures_mesh": 0.0, "parting_C5–O10_Å": 2.04, "bonded": "C to 1 Si; O to 1 Si and 2 Ti"}, "after": {"eV_against_the_top_on_the_structures_mesh": -1.03, "parting_C5–O10_Å": 3.33, "bonded": "C to 2 Si; O to 1 Si and 2 Ti"}}, "at_the_top": {"bonds_to_the_slab_Å": {"C5–Si(s)": [1.9], "O10–Si(s)": [1.79], "O10–Ti(s)": [2.12, 2.12]}, "own_bonds_Å": {"C1–C5": 1.48, "C5–C6": 1.48}, "bader_charge_e": -1.49, "bader_charges_e": {"C1": 0.01, "C5": -0.45, "C6": 0.01, "O10": -1.29}, "work_function_eV": {"clean": 4.95, "with_it": 4.18}, "d_band_centre_of_the_bonded_atoms_when_clean_eV": 1.01, "largest_move_of_a_slab_atom_Å": 0.49, "wavenumbers_cm-1": "128i 70 102 158 162 223 258 286 359 382 479 519 816 870 976 1005 1174 1179 1311 1326 1377 1394 1404 1422 2881 2884 2924 2925 2991 2995", "structure_Å": "C1 0.00 0.00 2.72; H2 -0.40 -0.62 3.54; H3 0.40 0.94 3.15; H4 -0.82 0.32 2.05; C5 1.10 -0.65 1.98; C6 1.90 -1.66 2.72; H7 1.33 -2.15 3.53; H8 2.76 -1.13 3.17; H9 2.34 -2.41 2.05; O10 0.29 -1.59 0.37; Si(s) 1.46 -0.24 0.16; Ti(s) -1.15 -0.76 -0.94; Ti(s) 1.32 -2.90 -0.94"}}, "notes": ["No barrier was sought between the gas and its adsorbed state."], "notes_on_the_results": {"doubts": ["CH3C(CH3)O* moves an atom of the slab by 0.86 Å, so it doesn't simply lie on the face as that was cut."]}, "run_times": ["a search for a fragment's poses with the learned potential PET-MAD (100 atoms): 754 s on 16 vCPUs (AMD EPYC).", "a search for a step's saddles with the learned potential PET-MAD (100 atoms): 909 s on 16 vCPUs (AMD EPYC).", "rev-vdW-DF2 search for a saddle and its ends in our DFT code, with the learned potential PET-MAD choosing the steps, 2 runs (100 atoms): 209 to 1,526 s each on 16 vCPUs (Intel Xeon).", "rev-vdW-DF2 relaxation of a slab in our DFT code (90 atoms): 52 s on 16 vCPUs (Intel Xeon).", "rev-vdW-DF2 single point on a slab in our DFT code, with a search for lower electronic states, 3 runs (90 to 100 atoms): 31 to 283 s each on 16 vCPUs (AMD EPYC, Intel Xeon).", "r²SCAN+rVV10 single point on a slab in our DFT code, with a search for lower electronic states, 2 runs (90 to 100 atoms): 119 to 174 s each on 16 vCPUs (AMD EPYC).", "optB88-vdW single point on a slab in our DFT code, with a search for lower electronic states, 2 runs (90 to 100 atoms): 33 to 58 s each on 16 vCPUs (AMD EPYC).", "RPBE single point on a slab in our DFT code, with a search for lower electronic states, 2 runs (90 to 100 atoms): 34 to 44 s each on 16 vCPUs (AMD EPYC).", "searches for saddles and their ends with a learned potential, and not DFT (100 atoms): 21 s on one shared H100.", "rev-vdW-DF2 force constants of an adsorbate by finite differences in our DFT code, 2 runs (100 atoms): 544 to 1,359 s each on 16 vCPUs (AMD EPYC, Intel Xeon)."]}